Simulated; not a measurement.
{"formula": "Mn2Pd9Au", "space_group": "P4/mmm", "property": "Bader charges", "method": {"name": "r²SCAN, with Bader's analysis of the density", "program": "our DFT code", "known_error": "In our tests on over 100 crystals, our DFT code's and VASP's mean charges of an element differed by 0.01 e in the median, and by about 0.3 e at most, in perchlorates, where our DFT code's match a calculation with all the electrons."}, "notes": ["Sites are numbered by element in the order of the structure's list, and are given only where an element's atoms differ by 0.05 e or more.", "A Bader charge is not an oxidation state: in a salt it's usually smaller, and in an alloy it also counts how the atoms share the space.", "Our own script averages the atoms' charges, and gives any maximum of the density on a bond between two like atoms of a non-metal or metalloid to those atoms.", "Electrons between the atoms, as in an electride, count as an atom's unless the density has a maximum there.", "The values leave out spin–orbit coupling.", "The remaining notes are on the crystal's structure and ground state.", "r²SCAN can give a metal moments that are too large, or that the real one lacks, and can choose the wrong order."], "structure": {"cell": {"a": 3.918, "c": 11.801}, "sites": [["Mn", "2g", 0, 0, 0.335], ["Pd", "1c", 0.5, 0.5, 0], ["Pd", "2e", 0, 0.5, 0.5], ["Pd", "2h", 0.5, 0.5, 0.3363], ["Pd", "4i", 0, 0.5, 0.1722], ["Au", "1a", 0, 0, 0]], "relaxed_in": "r²SCAN", "starting_structure": "a calculated one from the Alexandria database"}, "values": {"mean_charges_e": {"Mn": 0.98, "Pd": -0.2, "Au": -0.17}, "charges_of_unlike_sites_e": {"Pd1": 0.01, "Pd2": -0.32, "Pd3": -0.29, "Pd4": -0.15}, "mean_basin_volumes_Å3": {"Mn": 10.8, "Pd": 15.8, "Au": 17.2}}, "ground_state": {"method": "r²SCAN", "program": "our DFT code", "energy_above_hull_meV_per_atom": 5, "magnetic_order": "antiferromagnetic"}, "run_times": {"this_property": ["Our DFT code, r²SCAN single point with Bader charges (24 atoms, 324 k-points, spin-polarised): 57 s on 16 vCPUs (AMD EPYC)."]}}